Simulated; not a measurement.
{"formula": "CaScB4", "space_group": "P6/mmm", "property": "orbital make-up of the electronic states", "method": {"name": "r²SCAN, with Löwdin's projections of the states", "program": "our DFT code", "known_error": "In our tests on 61 crystals, our DFT code and VASP agreed within 0.05 eV on a centre and 1 point on a share nine times in ten, but another choice of orbitals often changes a share by 10 to 60% of itself, and typically moves a centre by 0.1 eV, or by 0.3 for an early metal's d and 0.7 for a metal's p."}, "notes": ["Our DFT code projects the states on free atoms' orbitals, made orthogonal by Löwdin's method, and our own script averages over energy, so counts and shares are approximate.", "A shell's centre is the mean energy of the middle 80% of its filled states, over all its element's atoms, and its marks are the means around their 10% and 90% points. Its count includes its share of the bonds, so a formally empty shell has one too.", "Energies are from the Fermi level, and states are counted down to −17 eV. A shell may have gaps between its marks, so its centre is a mean and needn't be a level. Weight in a distant band can pull a mark far out, and the centre too.", "Densities of states are of both spins, and are converged to about 5%, except beside narrow peaks and in dips. Those at the Fermi level are averaged over about 0.1 eV, so beside a steep edge they take in its tail.", "The rest of the states lies in shells that aren't named, such as most elements' outer s, or in no orbital, as between the atoms. Most metals' empty p shells aren't projected on, so their neighbours' counts and shares take in part of that weight.", "The empty d shell of Ca is projected on for the shares, and not for the counts.", "The d shells of Ca and Sc are wide enough to take in part of the neighbours' states, so their weight in the filled states and at the Fermi level can be too high."], "values": {"filled_shells": {"Sc 3d": {"electrons_per_atom": 1.8, "centre_eV": -2.79, "lower_mark_eV": -7.9, "upper_mark_eV": -0.5}, "B 2p": {"electrons_per_atom": 2.7, "centre_eV": -3.15, "lower_mark_eV": -7.6, "upper_mark_eV": -1.0}}, "states_at_the_fermi_level_per_eV_per_atom": 0.18, "mean_states_per_eV_per_atom_in_ranges_from_the_fermi_level": {"−1.5 to 0 eV": 0.32, "−0.3 to 0 eV": 0.17, "0 to 0.3 eV": 0.21, "0 to 1.5 eV": 0.25}, "shares_at_the_fermi_level_percent": {"B 2p": 51, "Sc 3d": 30, "Ca 3d": 17, "the rest": 2}, "states_at_the_fermi_level_per_eV_per_atom_of_its_element": {"Ca 3d": 0.18, "Sc 3d": 0.32, "B 2p": 0.14}}, "structure": {"cell": {"a": 3.188, "c": 7.55}, "sites": [["Ca", "1a", 0, 0, 0], ["Sc", "1b", 0, 0, 0.5], ["B", "4h", "1/3", "2/3", 0.2724]], "relaxed_in": "r²SCAN", "starting_structure": "a calculated one from the Open Quantum Materials Database"}, "ground_state": {"method": "r²SCAN", "program": "our DFT code", "energy_above_hull_meV_per_atom": 77, "magnetic_order": "none"}, "notes_on_the_results": {"notes": ["Within 1.5 eV of the Fermi level the density of states, per eV and atom and averaged over about 0.1 eV, is highest (0.53) at the lower end of that range. Within 1.5 eV of the Fermi level it is lowest (0.17) at −0.15 eV."]}, "run_times": {"this_property": ["Our DFT code, r²SCAN single point with density of states, 2 runs (6 atoms, 845 k-points, 5,184-point k-mesh for the density of states): 14 s each on 4 vCPUs (Intel Xeon).", "Of these, the runs added for the analysis of the shells (methods run: r²SCAN) used 56 vCPU-seconds.", "Of these, the runs added for the analysis of the Fermi level (methods run: r²SCAN) used 56 vCPU-seconds.", "A calculation may also rest on runs that weren't added for it."]}}